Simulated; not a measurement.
{"formula": "RbSm2CuS4", "space_group": "Cmcm", "property": "large polarons", "method": {"name": "r²SCAN, by Fröhlich's model and Feynman's solution of it, from the band masses, the Born charges and the vibrations at Γ", "program": "our DFT code", "known_error": "In our tests on six simple semiconductors and halides, the electrons' coupling lay within 20% of the value that follows from measurements in five (listed by Devreese, arXiv:cond-mat/0004497) and was half of it in CuCl (whose measured phonon we took from memory), and holes, edges of d or f bands and compounds of Pb, Bi or Po weren't tested; none of those tests used our PAW files with 4f in the core."}, "notes": ["With 4f held in the core, the band edges are those of the other electrons, and the real crystal may have a 4f level between them.", "Masses are in electron masses, at the polar phonons' energy from each band edge, and α is the Fröhlich coupling. The model leaves out short-range forces, which can trap a carrier whatever its α.", "Here k is in the reciprocal vectors of the cell that is given.", "The remaining notes are on the crystal's structure and ground state.", "Sm is calculated as trivalent, with its 4f electrons held in the core, so their moment and levels are left out. Its PAW file is pslibrary's, regenerated with an added f projector that was set by agreement with VASP.", "Sm's empty 4f level may really lie below the conduction band, and narrow the gap.", "r²SCAN puts Cu's and Ag's filled d levels too high, so such a compound's gap is typically 0.6 to 1.1 eV too narrow, and can close."], "caution": "Some of these results are doubtful; see the notes after them.", "values": {"electron_frohlich_coupling": 1.77, "electron_polaron_binding_meV": 58, "electron_polaron_mass_m_e": 0.95, "hole_frohlich_coupling": 2.13, "hole_polaron_binding_meV": 71, "hole_polaron_mass_m_e": 1.6, "mean_longitudinal_polar_phonon_meV": 32}, "structure": {"cell": {"a": 4.04, "b": 13.947, "c": 13.92}, "sites": [["Rb", "4c", 0, 0.1059, 0.25], ["Sm", "8f", 0, 0.3654, 0.0615], ["Cu", "4c", 0, 0.8346, 0.25], ["S", "4a", 0, 0, 0], ["S", "4c", 0, 0.4236, 0.25], ["S", "8f", 0, 0.2605, 0.6118]], "relaxed_in": "r²SCAN", "starting_structure": "a measured one from the Crystallography Open Database"}, "ground_state": {"method": "r²SCAN", "program": "our DFT code", "energy_above_hull_meV_per_atom": 0, "magnetic_order_without_4f_moments": "none"}, "notes_on_the_results": {"notes": ["ε∞ is 5.88 and ε₀ is 14.0, and 1/ε∞ − 1/ε₀, as a mean over directions, is 0.0983. The longitudinal polar modes that screen most lie between 23 and 38 meV.", "Electrons, at the zone-boundary point k = (0, 1, 0): the conductivity mass is 0.63, and α uses ⟨√m⟩² = 0.75. Summed over the polar modes, α is 1.77, and with a mean phonon of 32 meV the length √(ħ/2mω) is 12.6 Å. The polaron is bound by 58.3 meV, and its mass is 0.95. With the band's anisotropy, the coupling is taken to add to the polaron's mass as α = 2.14 would in a round band. By direction and band, the masses run from about 0.31 to 2.0 or more, so one mass stands for them only roughly.", "Holes, at Γ: the conductivity mass is 0.91, and α uses ⟨√m⟩² = 1.1. Summed over the polar modes, α is 2.13, and with a mean phonon of 32 meV the length √(ħ/2mω) is 10.5 Å. The polaron is bound by 70.6 meV, and its mass is 1.6. With the band's anisotropy, the coupling is taken to add to the polaron's mass as α = 2.67 would in a round band. By direction and band, the masses run from about 0.38 to 2.8 or more, so one mass stands for them only roughly. Another valley at a point near k = (0, 1, 0.46), 0.09 eV further from the gap, is left out.", "With so narrow a calculated gap, ε∞ and a light band's mass can be far off, and the polarons' values with them."]}, "run_times": {"this_property": ["Our DFT code, r²SCAN DFPT Γ-point phonons, permittivity and Born charges with their ground state (16 atoms, 80 k-points, 320-point k-mesh for the field's response in a reduced basis): 14 min on 16 vCPUs (AMD EPYC).", "Our DFT code, r²SCAN single point with band energies, 2 runs (16 atoms, 24 k-points, bands at 56 k-points): 13 s each on 16 vCPUs (AMD EPYC).", "Our DFT code, r²SCAN single point with band energies, 3 runs (16 atoms, 24 k-points): from 10 s (bands at 5 k-points) to 13 s (bands at 9 k-points) on 4 vCPUs (AMD EPYC), summing to 35 s.", "Together these used 4.0 vCPU-hours."]}}